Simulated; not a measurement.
{"formula": "Ca2Ru7O18", "space_group": "P-1", "property": "band gap", "method": {"name": "HSE06, without phonons or spin–orbit coupling", "program": "dft", "known_error": "In our one test on a magnet of a 4d or 5d metal HSE06's gap was about 2 eV wider than the measured one, and in 44 magnetic insulators of 3d metals it missed by 0.7 eV on average."}, "notes": ["Whether the gap is direct is judged in the zone of the magnetic cell, which is twice as large as the crystal's primitive cell and folds its bands.", "The remaining notes are on the crystal's structure and ground state.", "r²SCAN can choose the wrong magnetic order, or give one to a crystal that really has none."], "caution": "Some of these results are doubtful; see the notes after them.", "structure": {"cell": {"a": 6.553, "b": 6.988, "c": 7.615, "alpha": 92.17, "beta": 95.2, "gamma": 116.11}, "sites": [["Ca", "2i", 0.3226, 0.6753, 0.0679], ["Ru", "1a", 0, 0, 0], ["Ru", "2i", 0.1629, 0.3786, 0.6946], ["Ru", "2i", 0.2111, 0.8834, 0.689], ["Ru", "2i", 0.3837, 0.2826, 0.381], ["O", "2i", 0.0472, 0.2706, 0.9132], ["O", "2i", 0.0884, 0.1298, 0.2467], ["O", "2i", 0.0963, 0.7589, 0.4584], ["O", "2i", 0.1087, 0.6101, 0.7875], ["O", "2i", 0.2742, 0.1658, 0.6024], ["O", "2i", 0.2982, 0.0256, 0.9271], ["O", "2i", 0.319, 0.5164, 0.4814], ["O", "2i", 0.4841, 0.5402, 0.8131], ["O", "2i", 0.4889, 0.0822, 0.3194]], "relaxed_in": "r²SCAN", "starting_structure": "a guess, made by putting other elements into another crystal's structure, and relaxing or resizing it with learned potentials"}, "values": {"band_gap_eV": 1.16, "gap_type": "indirect", "least_direct_gap_eV": 1.21}, "ground_state": {"method": "r²SCAN", "program": "dft", "energy_above_hull_meV_per_atom": 48, "band_gap_eV": 0.13, "magnetic_order": "antiferromagnetic"}, "notes_on_the_results": {"notes": ["HSE06 can hold up moments and open a false gap in a compound of a 4d or 5d metal that is really a metal, as many ruthenates and molybdates are.", "The remaining notes are on the crystal's structure and ground state.", "Against the structure on which the magnetic orders were first compared, the lowest one's relaxation strains the crystal by up to 1.5% and shifts atoms by up to 0.12 Å.", "The ground state leaves out spin–orbit coupling, which is strong on Ru, and can change or remove the moments, and with them the order and any gap."]}, "run_times": {"this_property": ["HSE06 single point with band energies (54 atoms, 12 k-points, bands at 11 k-points, spin-polarised): 2.7 min on 32 vCPUs (AMD EPYC)."]}}